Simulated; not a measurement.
{"formula": "InAs", "space_group": "F-43m", "property": "a first look at the phonon spectrum and its stability", "method": {"name": "harmonic phonons in a learned potential, starting from the crystal as relaxed in r²SCAN+rVV10", "program": "the learned potential PET-MAD", "settings": {"potential": "PET-MAD"}, "run_in": "PET-MAD", "by_quantity": ["standard entropy: PET-MAD, harmonic, on a structure that the potential relaxed and DFT didn't, at 298 K", "heat capacity: PET-MAD, harmonic, at constant volume, on a structure that the potential relaxed and DFT didn't, at 298 K", "highest phonon at Γ without LO–TO splitting: PET-MAD, harmonic, on a structure that the potential relaxed and DFT didn't"], "in_general": "The potential, and not DFT, relaxes the crystal. Force constants come from moving each atom in a supercell. A potential has no electric fields or spins, so the LO–TO splitting is missing. In PET-MAD, 14 of 217 non-magnetic crystals known at room temperature have imaginary modes, and nine in ten of the stable ones' entropies lie within 8% of measured ones (CRC Handbook; Robie and Hemingway, 1995). The potential gives the forces, and no DFT is run. Our own scripts relax the crystal, and find the force constants and frequencies at the calculated wavevectors. phonopy interpolates, and the scripts sum over its modes."}, "notes": ["Harmonic phonons in the learned potential PET-MAD, which learned r²SCAN, from moving each atom in a supercell at least 21 Å across. The potential itself relaxed the crystal, to 28.39 Å³ per atom, and every value here is for that structure, which DFT didn't relax. The potential has no electric fields, so a polar insulator's LO–TO splitting is missing, and the top of its spectrum may be too low.", "Dispersion: every mode's frequency in cm⁻¹ along three lines from Γ, in the reciprocal axes of the conventional cell, up to the wave that doubles the primitive cell. A point with * is interpolated."], "values": {"has_no_imaginary_phonon_by_a_learned_potential": true, "lowest_optical_phonon_at_Γ_(negative_if_imaginary)_by_a_learned_potential_in_cm⁻¹": 207, "highest_phonon_at_Γ_without_the_LO_shift_by_a_learned_potential_in_cm⁻¹": 207, "lowest_phonon_among_the_waves_that_double_the_cell_(negative_if_imaginary)_by_a_learned_potential_in_cm⁻¹": 41, "most_imaginary_phonon_(negative_or_0_if_there_is_none)_by_a_learned_potential_in_cm⁻¹": 0, "top_of_the_phonon_spectrum_by_a_learned_potential_in_cm⁻¹": 229, "mean_phonon_frequency_by_a_learned_potential_in_cm⁻¹": 142, "ratio_of_the_lowest_phonon_gap's_upper_edge_to_its_lower_(1_if_there_is_no_gap)_by_a_learned_potential": 1.05, "zero-point_energy_by_a_learned_potential_in_meV_per_atom": 26.4, "vibrational_entropy_at_298_K_by_a_learned_potential_in_J/(K·mol_of_atoms)": 39.1, "harmonic_heat_capacity_at_298_K_by_a_learned_potential_in_J/(K·mol_of_atoms)": 23.8}, "structure": {"cell": {"a": 6.083}, "sites": [["In", "4a", 0, 0, 0], ["As", "4c", 0.25, 0.25, 0.25]], "relaxed_in": "r²SCAN+rVV10", "starting_structure": "a measured one from the Crystallography Open Database"}, "notes_on_the_results": {"notes": ["Stability: no mode is imaginary at the wavevectors that were calculated, and the interpolation finds none between them, though it can miss a weak instability to a uniform strain.", "At Γ the optical modes are at 207 (×3) cm⁻¹. The whole spectrum's top is 229 cm⁻¹.", "On the zone's boundary, where a wave doubles the cell, the lowest mode at each point is 41 cm⁻¹ at L and 53 cm⁻¹ at X. The softest has 65% of its kinetic energy on In and 35% on As, and moves the atoms mostly across the wavevector.", "Branches, with each element's share of their kinetic energy: 3 from 0 to 163 cm⁻¹ (72% In, 28% As); 3 from 172 to 229 cm⁻¹ (72% As, 28% In). The gap between them is 9 cm⁻¹ wide, and the frequency of its upper edge is 1.05 times that of its lower edge.", "The mean frequency is 142 cm⁻¹. By element it is 117 for In and 166 for As. At 298 K the root-mean-square displacement along one axis is 0.114 Å for In and 0.105 Å for As.", "The zero-point energy is 26.4 meV per atom, and the vibrational free energy, with it, is −40 meV per atom at 298 K, −192 at 600 K and −453 at 1000 K. At 298 K the entropy is 39.1 and the heat capacity at constant volume 23.8 J/(K·mol of atoms), which is 95% of 3R. These leave out anharmonicity, thermal expansion and any part of the electrons or spins.", "Along (ζ, 0, 0), ζ = 0: 0 (×3), 207 (×3); ζ = 1/4*: 34 (×2), 48, 207 (×2), 221; ζ = 1/2: 47 (×2), 98, 205 (×2), 221; ζ = 3/4*: 52 (×2), 140, 202, 206 (×2); ζ = 1: 53 (×2), 163, 185, 207 (×2).", "Along (ζ, ζ, 0), ζ = 0: as above; ζ = 1/4: 29, 43, 73, 205, 205, 229; ζ = 1/2: 48, 71, 123, 192, 204, 219; ζ = 3/4: 53, 74, 150, 177, 206, 216; ζ = 1: 53 (×2), 163, 185, 207 (×2).", "Along (ζ, ζ, ζ), ζ = 0: as above; ζ = 1/8*: 24 (×2), 49, 207 (×2), 220; ζ = 1/4*: 36 (×2), 93, 206 (×2), 224; ζ = 3/8*: 39 (×2), 134, 204, 206 (×2); ζ = 1/2: 41 (×2), 151, 196, 206 (×2)."]}, "run_times": {"this_calculation": ["The learned potential PET-MAD, relaxation, and finite-displacement phonons in a supercell (256 atoms, 12 displacements): 26 s on 4 vCPUs (AMD EPYC).", "phonopy, phonon spectrum and thermal properties from given force constants (2 atoms): 2 s on 4 vCPUs (AMD EPYC).", "phonopy, phonon dispersion from given force constants (2 atoms): 2 s on 4 vCPUs (AMD EPYC).", "Together these used 2.0 vCPU-minutes."]}}